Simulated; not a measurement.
{"film": "amorphous In–Ga–Zn oxide (In:Ga:Zn = 1:1:2)", "defect": "an oxygen vacancy", "method": "Plane-wave PAW DFT in VASP 6.6.1, with the potentials In_d, Ga_d_GW, Zn, O and H, at 450 eV, in a periodic amorphous cell of about 72 metal atoms, made self-consistent at the one k-point (¼, ¼, ¼). Each run begins with a rough one in PBEsol, which in a charged cell gives a BRMIX warning, as it starts from neutral atoms. Every run is a single point at a structure that r²SCAN relaxed in our DFT code, in a cell that a learned potential had quenched. A defect's structure is a minimum from a search about one site. It needn't be the lowest there, nor its charge the stable one. The cell has one defect for about 100 O, and a uniform background cancels any charge. Its O are matched to the perfect film's by the least movement, which also names any vacant site, and a distance from the defect is from the nearest of that site and its H. r²SCAN and LAK are meta-GGAs, and HSE06 is a screened hybrid. A hyperfine coupling, as ESR or ENDOR sees it, is between the cell's one unpaired electron and a nucleus, with the atoms at rest, scalar relativity and no spin–orbit coupling. It has an isotropic (Fermi contact) part and a dipolar one, and its principal values include both. The core's polarisation is included for O, and left out for the metals. The nuclear g-factors are 5.586 for ¹H, −0.758 for ¹⁷O, 1.231 for ¹¹⁵In, 1.344 for ⁶⁹Ga and 0.350 for ⁶⁷Zn, from PySCF's table. An atom's spin is that within its own sphere, so the atoms' spins add up to less than one, and H's small sphere holds only about 37% of a neutral H atom's. The spread is the share of the atoms over which the spin lies, by the participation ratio of their spins' sizes. The pattern's standard deviation is that in field of all the ESR lines together, resolved splittings included, from the couplings of all the cell's In, Ga and H, taken as those isotopes, over all directions, at a g of 2 and in a much greater field. It isn't one line's width, and where one nucleus gives most of it, ESR may see separate lines. In, Ga and Zn count as bonded to O within 2.65, 2.35 and 2.5 Å, and to H within 2.45, 2.2 and 2.25, and H to O within 1.3.", "film's_making": "The film is modelled by 8 cubic, periodic and stoichiometric cells of 162 atoms, with no surface and no hydrogen of their own. A learned potential cooled each from a melt, at 30 K/ps from 1,900 to 700 K, at no pressure. Most compositions were cooled more slowly, but those like this one then tend to crystallise. r²SCAN relaxed the cells to zero pressure, though a cube keeps a shear stress of about 1 GPa, and aged them: it put a vacancy (neutral, and +2) or a proton at each O, or a hydride beside each metal atom, relaxed, undid that and relaxed again, and kept any form that was over 0.04 eV lower with no O–O or metal–metal bond. A wider search can still find lower ones. A sputtered or ALD film isn't made so, and its structure may differ.", "known_errors": "Such a form is almost never the stable one, and many sites have none. Of about 2,100, 99% lay over the mean of the two neighbouring charges in HSE06, and a neutral H atom by 1.7 to 3.2 eV. In eight small radicals in r²SCAN, each element's largest principal values were on average within 3% of those of PySCF with all electrons. In another, whose spin lies in a p orbital of O, r²SCAN's isotropic part there was 50% too large, and HSE06's 4%. At a Zn with spin in its d shell, the core's term that is left out can exceed the isotropic coupling. In six defects' cells in r²SCAN, four k-points moved the largest isotropic coupling by at most 3%, though in three the gap closed, so a larger cell, which wasn't tried, might not hold the electron so. LAK's and HSE06's values are at r²SCAN's structure, and would differ at their own. No second code has repeated a film.", "lab_check": "Against the largest principal values at ten nuclei, of interstitial Zn in ZnSe, H in CaF₂, muonium in MgO and the radicals ZnH, GaO and InO, HSE06's median miss was 5%, with eight within 30%, which passes our bars of 15% and three quarters. r²SCAN's was 5%, and LAK's 6%. But the only Ga and In among them, in GaO and InO, were 46 and 68% too small in HSE06, 30 and 44% in r²SCAN, and 10 and 12% in LAK. We found no measured coupling of a vacancy, or in a film.", "series": "Hyperfine couplings: oxygen vacancies in amorphous In–Ga–Zn oxide (In:Ga:Zn = 1:1:2)", "cell": {"name": "cell 1, site 112", "atoms_with_no_defect": "In18 Ga18 Zn36 O90", "side_Å": 12.81, "film's_density_g/cm³": 5.67}, "charge": "+1", "metals_about_the_vacant_site_in_the_perfect_film": "In2Ga", "atoms_within_4_Å_of_the_defect_or_described_below,_by_their_numbers_in_this_cell,_xyz_in_Å": "the vacant site: 0.00 0.00 0.00; In 13: -1.03 0.01 1.81; O 88: 0.64 1.45 1.79; Ga 20: 1.13 2.21 0.20; O 160: 1.82 1.33 -1.21; In 5: 0.54 -2.47 0.51; O 153: -1.27 -2.48 -0.49; O 97: 2.37 -1.75 -0.12; Zn 36: 3.03 -0.14 -0.79; O 140: -0.25 3.32 -0.26; O 150: -2.27 1.62 -2.03; O 152: -2.10 1.79 2.51; O 110: -2.61 -1.53 2.22; O 85: -0.54 -0.44 3.80; O 119: 0.54 -2.92 2.53; In 8: -1.44 -2.61 -2.65; Zn 58: 1.86 2.56 2.83; In 17: -0.85 1.40 4.73", "electrons": "one more than O²⁻, OH⁻, H⁻ and H₂ need", "spin's_spread": {"r²SCAN": 0.04, "LAK": 0.038, "HSE06": 0.031}, "atom_with_the_most_spin_in_its_sphere": {"r²SCAN": "In 13", "LAK": "In 13", "HSE06": "In 13"}, "nuclei,_which_are_any_H_and_the_atoms_with_the_most_spin_or_contact_density": [{"nucleus": "¹¹⁵In of atom 13", "neighbours": "O at 2.10, 2.19, 2.21 and 2.24 Å; nearest metal Zn at 3.06 Å", "from_the_defect_Å": 2.08, "in_the_perfect_film": "O at 2.09, 2.13, 2.21, 2.26, 2.26 and 2.31 Å; nearest metal Zn at 2.98 Å", "moved_from_there_Å": 0.34, "spin_in_s,_p_and_d": {"r²SCAN": "0.152 0.078 0.001", "LAK": "0.163 0.084 -0.003", "HSE06": "0.183 0.077 0.004"}, "isotropic_coupling_MHz": {"r²SCAN": 4756, "LAK": 4888, "HSE06": 5225}, "principal_values_MHz": {"r²SCAN": [4678, 4688, 4903], "LAK": [4800, 4816, 5047], "HSE06": [5139, 5151, 5383]}}, {"nucleus": "¹⁷O of atom 110", "neighbours_(and_how_many_O_each_metal_has)": "Zn at 1.95 Å (4 O), Zn at 1.98 Å (4 O), Zn at 1.98 Å (4 O), In at 2.24 Å (4 O)", "from_the_defect_Å": 3.75, "in_the_perfect_film": "Zn at 1.87 Å (3 O), Zn at 1.96 Å (4 O), Zn at 1.99 Å (4 O), In at 2.26 Å (6 O)", "moved_from_there_Å": 0.19, "spin_in_s,_p_and_d": {"r²SCAN": "0.007 0.069 0.000", "LAK": "0.007 0.071 0.000", "HSE06": "0.008 0.070 0.000"}, "isotropic_coupling_MHz": {"r²SCAN": -64.6, "LAK": -66.6, "HSE06": -69.1}, "principal_values_MHz": {"r²SCAN": [-51.3, -51.4, -91.2], "LAK": [-53.8, -53.9, -92.0], "HSE06": [-55.0, -55.3, -96.9]}}, {"nucleus": "¹⁷O of atom 153", "neighbours_(and_how_many_O_each_metal_has)": "Zn at 1.99 Å (4 O), In at 2.07 Å (4 O), In at 2.17 Å (6 O)", "from_the_defect_Å": 2.83, "in_the_perfect_film": "Zn at 1.85 Å (3 O), In at 2.09 Å (6 O), In at 2.09 Å (5 O)", "moved_from_there_Å": 0.34, "spin_in_s,_p_and_d": {"r²SCAN": "0.005 0.054 0.000", "LAK": "0.006 0.061 0.000", "HSE06": "0.006 0.050 0.000"}, "isotropic_coupling_MHz": {"r²SCAN": -45.2, "LAK": -49.0, "HSE06": -45.6}, "principal_values_MHz": {"r²SCAN": [-33.6, -34.8, -67.2], "LAK": [-37.6, -38.2, -71.2], "HSE06": [-34.3, -35.7, -66.9]}}, {"nucleus": "¹¹⁵In of atom 5", "neighbours": "O at 2.06, 2.07, 2.07 and 2.07 Å; nearest metal Zn at 3.12 Å", "from_the_defect_Å": 2.58, "in_the_perfect_film": "O at 2.05, 2.09, 2.13, 2.13 and 2.20 Å; nearest metal Zn at 3.18 Å", "moved_from_there_Å": 0.65, "spin_in_s,_p_and_d": {"r²SCAN": "0.005 0.006 0.007", "LAK": "0.004 0.005 0.007", "HSE06": "0.007 0.007 0.007"}, "isotropic_coupling_MHz": {"r²SCAN": 159, "LAK": 102, "HSE06": 174}, "principal_values_MHz": {"r²SCAN": [143, 145, 188], "LAK": [85, 87, 135], "HSE06": [157, 158, 208]}}, {"nucleus": "⁶⁷Zn of atom 58", "neighbours": "O at 1.87, 1.95, 2.02 and 2.11 Å; nearest metal Ga at 2.76 Å", "from_the_defect_Å": 4.25, "in_the_perfect_film": "O at 1.90, 1.94, 1.97 and 2.11 Å; nearest metal Zn at 2.85 Å", "moved_from_there_Å": 0.43, "spin_in_s,_p_and_d": {"r²SCAN": "0.007 0.006 0.000", "LAK": "0.007 0.006 0.000", "HSE06": "0.007 0.006 0.000"}, "isotropic_coupling_MHz": {"r²SCAN": 33.6, "LAK": 31.7, "HSE06": 31.2}, "principal_values_MHz": {"r²SCAN": [32.3, 32.7, 35.7], "LAK": [30.4, 30.8, 33.9], "HSE06": [30.1, 30.3, 33.4]}}, {"nucleus": "¹¹⁵In of atom 17", "neighbours": "O at 2.02, 2.08, 2.11, 2.14 and 2.57 Å; nearest metal Zn at 3.06 Å", "from_the_defect_Å": 5.0, "in_the_perfect_film": "O at 1.99, 2.03, 2.07 and 2.11 Å; nearest metal Zn at 3.03 Å", "moved_from_there_Å": 0.49, "spin_in_s,_p_and_d": {"r²SCAN": "0.002 0.000 0.000", "LAK": "0.001 0.000 0.000", "HSE06": "0.002 0.001 0.000"}, "isotropic_coupling_MHz": {"r²SCAN": 58.5, "LAK": 41.9, "HSE06": 56.3}, "principal_values_MHz": {"r²SCAN": [57.3, 57.7, 60.6], "LAK": [40.8, 41.2, 43.7], "HSE06": [54.9, 55.3, 58.6]}}], "ESR_pattern's_standard_deviation_mT": {"whole": {"r²SCAN": 488.5, "LAK": 501.8, "HSE06": 536.6}, "without_the_nucleus_that_adds_most": {"r²SCAN": 19.4, "LAK": 13.1, "HSE06": 20.2}}, "run_times": ["r²SCAN single point with spin, and hyperfine couplings, in VASP (161 atoms): 1,690 s on 16 vCPUs (AMD EPYC).", "LAK single point with spin, and hyperfine couplings, in VASP (161 atoms): 2,246 s on 16 vCPUs (Intel Xeon).", "HSE06 single point with spin, and hyperfine couplings, in VASP (161 atoms): 3,763 s on 32 vCPUs (AMD EPYC)."]}